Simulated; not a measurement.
{"formula": "Gd3(BO3)2F3", "space_group": "C2/c", "property": "lattice thermal conductivity", "of": {"temperature_K": 600}, "method": {"name": "the phonons' Boltzmann equation with three-phonon, four-phonon and isotope scattering but none by spins, and wave-like tunnelling between branches, on forces from r²SCAN", "program": "The DFT code, phono3py 4.13 and FourPhonon 1.3, with our own scripts for the force constants", "known_error": "In our test of r²SCAN near 300 K on 7 crystals with such strongly damped phonons, it was typically a factor of 1.4 from the measured value, and mostly too low. None of those was a metal or a magnet, or held hydrogen."}, "notes": ["The crystal is taken as perfectly ordered, and any mixing of its elements on one kind of site, as in a solid solution, would usually lower the conductivity, and greatly if their masses differ widely.", "The conductivity is a mean over directions, for the perfect lattice as it is at 0 K, whether or not that survives to this temperature.", "The force constants were fitted to the forces in 70 randomly displaced supercells, with Born charges found by perturbation theory with PBEsol, on the crystal as relaxed in that.", "The strongest bonds set the cubic forces' share, which says little of a loosely held atom.", "The carriers' medians are weighted by the heat that each mode carries, and that of the free path needn't be the product of the other two. These medians follow whichever modes still carry the heat, so more scattering can raise them.", "Branches are counted from the lowest at each wavevector.", "The phonons' mesh has 210 wavevectors, and a listed mode's share of the heat is that of all its equivalent wavevectors together. The modes nearest Γ also stand for the longer waves that the mesh misses, so their shares, and those of the lowest frequencies, depend on the mesh. The four-phonon rates are sampled at random, so the lifetime and share of a mode that is scattered mostly that way can be far off.", "Tunnelling between branches is in the conductivity, and is left out of the shares of the heat and of the medians.", "An element's sites are numbered in the order in which the structure lists them.", "The heat capacity and the diffusivity too are the vibrations' alone.", "Wavevectors q are in the reciprocal axes of the conventional cell.", "The remaining notes are on the crystal's structure and ground state.", "The gap in r²SCAN is typically 20 to 30% too narrow, by our tests.", "r²SCAN can choose the wrong magnetic order, or give one to a crystal that really has none."], "caution": "Some of these results are doubtful; see the notes after them.", "values": {"conductivity_W_per_m_K": 1.3, "conductivity_by_axis_W_per_m_K": {"a": 1.2, "b": 1.3, "c": 1.4}, "isotopically_pure_conductivity_W_per_m_K": 1.3, "conductivity_in_100_nm_grains_W_per_m_K": 1.2, "conductivity_by_axis_within_one_100_nm_grain_W_per_m_K": {"a": 1.1, "b": 1.1, "c": 1.3}, "frequency_below_which_heat_is_carried_in_100_nm_grains_cm-1": {"50%": 58, "90%": 379}, "percent_of_heat_by_the_lowest_three_branches_in_100_nm_grains": 66, "lattice_thermal_diffusivity_mm2_per_s": 0.4, "isochoric_heat_capacity_MJ_per_m3_K": 3.18, "heat_carriers": {"median_free_path_nm": 7.1, "median_speed_km_per_s": 2.7, "median_lifetime_ps": 2.1, "percent_of_heat_capacity_that_carries_half_the_heat": 0.43}, "frequency_below_which_heat_is_carried_cm-1": {"50%": 52, "90%": 356}, "percent_of_heat_by_frequency_cm-1": {"0 to 100": 75, "100 to 200": 9, "200 to 300": 4, "300 to 400": 5, "400 to 500": 3, "500 to 600": 1, "over 600": 4}, "percent_of_heat_by_branch": {"1": 19, "2": 28, "3": 23, "4": 1, "5": 2, "6": 1, "7 to 84": 26}, "modes_that_carry_the_most_heat": [{"branch": 3, "at": "q = (0, 1/7, 0)", "equivalent_wavevectors": 2, "frequency_cm-1": 42, "speed_km_per_s": 5.2, "lifetime_ps": 7.0, "percent_of_heat": 5.5}, {"branch": 2, "at": "q = (0, 1/7, 0)", "equivalent_wavevectors": 2, "frequency_cm-1": 24, "speed_km_per_s": 3.1, "lifetime_ps": 17, "percent_of_heat": 4.8}, {"branch": 3, "at": "q = (0, 0, 1/5)", "equivalent_wavevectors": 2, "frequency_cm-1": 51, "speed_km_per_s": 5.9, "lifetime_ps": 3.3, "percent_of_heat": 3.7}, {"branch": 3, "at": "q = (0, 1/7, 1/5)", "equivalent_wavevectors": 4, "frequency_cm-1": 65, "speed_km_per_s": 5.1, "lifetime_ps": 2.6, "percent_of_heat": 3.6}, {"branch": 3, "at": "q = (1/3, 0, 0)", "equivalent_wavevectors": 2, "frequency_cm-1": 45, "speed_km_per_s": 4.9, "lifetime_ps": 4.0, "percent_of_heat": 3.4}, {"branch": 2, "at": "q = (0, 0, 1/5)", "equivalent_wavevectors": 2, "frequency_cm-1": 25, "speed_km_per_s": 3.0, "lifetime_ps": 12, "percent_of_heat": 3.3}, {"branch": 2, "at": "q = (0, 1/7, 1/5)", "equivalent_wavevectors": 4, "frequency_cm-1": 33, "speed_km_per_s": 2.8, "lifetime_ps": 5.3, "percent_of_heat": 2.2}, {"branch": 1, "at": "q = (0, 0, 1/5)", "equivalent_wavevectors": 2, "frequency_cm-1": 23, "speed_km_per_s": 2.8, "lifetime_ps": 8.9, "percent_of_heat": 2.2}], "heat_capacity_weighted_anharmonic_linewidth_percent_of_frequency": 6.9, "cubic_forces_at_classical_thermal_displacements_percent_of_harmonic": 18, "four_phonon_percent_of_heat_carrying_phonons_scattering": 15, "tunnelling_percent_of_conductivity": 45}, "structure": {"cell": {"a": 12.733, "b": 6.203, "c": 8.271, "beta": 97.33}, "sites": [["Gd", "4e", 0, 0.0998, 0.25], ["Gd", "8f", 0.1771, 0.3944, 0.6785], ["B", "8f", 0.1801, 0.0926, 0.0219], ["O", "8f", 0.1496, 0.2295, 0.1373], ["O", "8f", 0.1482, 0.1055, 0.8573], ["O", "8f", 0.24, 0.4454, 0.4257], ["F", "4e", 0, 0.4792, 0.25], ["F", "8f", 0.052, 0.1783, 0.5388]], "relaxed_in": "r²SCAN", "starting_structure": "a calculated one from the Materials Project"}, "ground_state": {"method": "r²SCAN", "program": "dft", "energy_above_hull_meV_per_atom": 16, "magnetic_order": "ferrimagnetic", "kind_of_order_is_decided_in_this_method": false}, "notes_on_the_results": {"notes": ["The forces are those of the ferrimagnetic state that was calculated, at 0 K. Its spins then have less symmetry than the crystal, so the fit averages the force constants over their domains, and misses the harmonic forces by 0.4%. Heat that the spins carry is left out, and so is their scattering of phonons. That scattering would lower the lattice's part, above all where the spins are disordered. In our test at 300 K, MnF₂, MnO and MnTe, and NiO and Fe₂O₃ with a U, came out at 0.7 to 1.4 times their measured conductivities, but Cr₂O₃ at 3.4 times.", "The conductivity would be 11% higher without four-phonon scattering, and unchanged in the relaxation-time approximation.", "Our own correction for the longest sound waves, which phono3py's mesh samples poorly, gives 10% of the conductivity.", "The grains' walls are taken to scatter every phonon. The conductivity in grains includes 0.58 W/(m K) of tunnelling, which was calculated again with the walls' scattering added to the modes' widths. The values by axis within one grain include tunnelling.", "Tunnelling isn't calculated again for the mean values without four-phonon scattering and with one isotope of each element, but is held at 0.58 W/(m K).", "By the fitted force constants, the lowest optical mode at Γ is 77 cm⁻¹, moving the atoms mostly along b, with 94% of its kinetic energy on Gd (51% on Gd2 and 42% on Gd1); and the lowest mode of the waves that double the cell, at q = (0, 0, 1/2), is 55 cm⁻¹, moving the atoms mostly along a, with 78% of its kinetic energy on Gd (58% on Gd2 and 20% on Gd1) and 12% on O. A mode can be low because its atoms are heavy, so these shares needn't show which atom is held most loosely.", "At 600 K its phonons are strongly damped. Heat then also shifts their frequencies, which is left out, and can change the value by a third or more.", "A separate calculation of its harmonic spectrum, by frozen waves, found no imaginary mode at its own wavevectors.", "The remaining notes are on the crystal's structure and ground state.", "The magnetic order is undecided, since the lowest states are too close to rank with confidence."]}, "run_times": {"this_property": ["Drawing of randomly displaced supercells: 3 s on 4 vCPUs (AMD EPYC).", "r²SCAN single point, 74 runs (spin-polarised): from 19 s (84 atoms, 4 k-points) to 3.6 min (140 atoms, 4 k-points) on 16 vCPUs, summing to 59 min.", "PBEsol single point, 2 runs (28 atoms, spin-polarised): 9 s (30 k-points) and 31 s (120 k-points) on 16 vCPUs (AMD EPYC).", "PBEsol relaxation (28 atoms, 30 k-points, spin-polarised, 7 steps): 20 s on 16 vCPUs (AMD EPYC).", "PBEsol single point with band energies, 2 runs (28 atoms, 120 k-points, spin-polarised): 36 s (bands at 47 k-points) and 53 s (bands at 133 k-points) on 16 vCPUs (AMD EPYC).", "PBEsol DFPT permittivity and Born charges with their ground state (28 atoms, 30 k-points, further k-points of its own for the field's response, spin-polarised): 51 s on 16 vCPUs (AMD EPYC).", "phono3py and FourPhonon, phonon Boltzmann transport with three-phonon scattering and randomly sampled four-phonon processes, after a fit of force constants to given forces (28 atoms, 210 three-phonon q-points): 10 min on 16 vCPUs (AMD EPYC).", "Together these used 19 vCPU-hours."]}}